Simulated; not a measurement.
{"formula": "MgCuAu4Al2", "space_group": "R-3m", "property": "plasma frequency and Fermi velocity", "method": {"name": "r²SCAN", "program": "The DFT code and BoltzTraP2 26.3.1", "known_error": "In our tests on 28 metals, its plasma frequencies missed the measured ones by 13% in the median and were mostly too high, most of all in the magnets Fe and FeSn, at 1.7 and 2.6 times the measured."}, "notes": ["BoltzTraP2 interpolated the bands from 169 irreducible k-points. The sums over the Fermi surface are at 300 K, without spin–orbit coupling. The plasma frequency is Drude's, unscreened. All electrons are taken to have one mean free path λ, which isn't calculated. Correlations that make electrons heavier are left out."], "values": {"plasma_frequency_eV": 8.23, "rms_fermi_velocity_1e5_m_per_s": 13.0, "resistivity_times_mean_free_path_1e-16_ohm_m2": 9.67, "lowest_plasma_frequency_eV": 8.02, "highest_plasma_frequency_eV": 8.33, "resistivity_times_mean_free_path_along_best_axis_1e-16_ohm_m2": 9.4, "resistivity_times_mean_free_path_along_worst_axis_1e-16_ohm_m2": 10.2}, "structure": {"cell": {"a": 4.475, "c": 21.945}, "sites": [["Mg", "3a", 0, 0, 0], ["Cu", "3b", 0, 0, 0.5], ["Au", "6c", 0, 0, 0.1263], ["Au", "6c", 0, 0, 0.3774], ["Al", "6c", 0, 0, 0.2483]], "relaxed_in": "r²SCAN", "starting_structure": "a calculated one from the Alexandria database"}, "ground_state": {"method": "r²SCAN", "program": "dft", "energy_above_hull_meV_per_atom": 38, "magnetic_order": "none"}, "notes_on_the_results": {"notes": ["The plasma frequency is 8.33 eV in the ab plane and 8.02 along c, with a root mean square of 8.23. On their own k-mesh, these sums have 0.24 states per eV and atom at the Fermi level.", "The resistivity times λ is 9.40 × 10⁻¹⁶ Ω m² in the ab plane and 10.2 along c, with a harmonic mean of 9.67."]}, "run_times": {"this_property": ["r²SCAN single point with band energies, 2 runs (8 atoms, 392 k-points): 14 s (bands at 88 k-points) and 22 s (bands at 169 k-points) on 4 vCPUs (AMD EPYC).", "r²SCAN single point with band energies (8 atoms, 392 k-points, bands at 320 k-points): 14 s on 16 vCPUs (AMD EPYC).", "BoltzTraP2, band interpolation and Boltzmann transport, 2 runs (8 atoms, 5 bands): 12 s (169 irreducible k-points) and 14 s (88 irreducible k-points) on 4 vCPUs (AMD EPYC).", "Together these used 7.9 vCPU-minutes."]}}